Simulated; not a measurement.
{"formula": "GaRhO3", "space_group": "R-3", "property": "electric field gradients and quadrupole couplings", "method": {"name": "r²SCAN", "program": "dft", "known_error": "In our tests on 74 crystals, 83 quadrupole couplings of various elements lay typically 10% from the measured ones, and within 25% four times in five, though small ones can be far off."}, "notes": ["The gradients are for atoms at rest. Vzz is the tensor's principal value of largest size. A coupling is the size of eQVzz/h, for the isotope's tabulated quadrupole moment Q (Stone, IAEA, INDC(NDS)-0833, 2021).", "The remaining notes are on the crystal's structure and ground state.", "In our tests on compounds of Rh, Ir, Pd, Pt or Au with oxygen or a halogen, the gap in r²SCAN was typically 30 to 50% narrower than HSE06's, which may itself be too wide."], "values": {"sites": {"Ga": {"Vzz_1e21_V_per_m2": 3.79, "asymmetry": 0.0, "Vzz_axis": "along c", "isotope": "69Ga", "quadrupole_coupling_size_MHz": 15.7, "highest_NQR_line_MHz": 7.84}, "Rh": {"Vzz_1e21_V_per_m2": 1.84, "asymmetry": 0.0}, "O": {"Vzz_1e21_V_per_m2": -6.57, "asymmetry": 0.39, "isotope": "17O", "quadrupole_coupling_size_MHz": 4.07, "highest_NQR_line_MHz": 1.18}}}, "structure": {"cell": {"a": 5.081, "c": 13.67}, "sites": [["Ga", "6c", 0, 0, 0.1418], ["Rh", "6c", 0, 0, 0.345], ["O", "18f", 0.0027, 0.3031, 0.7531]], "relaxed_in": "r²SCAN", "starting_structure": "a calculated one from the Alexandria database"}, "ground_state": {"method": "r²SCAN", "program": "dft", "energy_above_hull_meV_per_atom": 70, "magnetic_order": "none"}, "notes_on_the_results": {"notes": ["By Löwdin's projections, Ga's p orbital along the axis of Vzz holds 0.43 electrons, and the two across it 0.43 each on average. These counts move charge from anions to cations, so they compare only between sites with like neighbours, and to about 0.03 electron. In our tests an imbalance of under 0.2 electron followed the gradient poorly.", "The remaining notes are on the crystal's structure and ground state.", "The crystal lies 70 meV per atom above another structure of this formula, one from our own calculations in space group P6_3/mmc."]}, "run_times": {"this_property": ["r²SCAN single point with electric field gradients (10 atoms, 432 k-points): 8 s on 4 vCPUs (AMD EPYC).", "r²SCAN single point (10 atoms, 432 k-points): 13 s on 4 vCPUs (AMD EPYC).", "Together these used 84 vCPU-seconds."]}}